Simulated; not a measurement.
{"formula": "Pr2PuN4", "space_group": "Pbam", "property": "band gap", "method": {"name": "HSE06, without phonons or spin–orbit coupling", "program": "our DFT code", "known_error": "We have no test on such magnets, and in our tests on four magnetic dioxides of actinides HSE06 missed the measured gap by 0.3 eV on average."}, "notes": ["Whether the gap is direct is judged in the zone of the magnetic cell, which is twice as large as the crystal's primitive cell and folds its bands.", "Real 4f levels can lie within the gap, and absorb light below it.", "Spin–orbit coupling, which is left out, splits a partly filled f shell, and may change this gap markedly.", "The remaining notes are on the crystal's structure and ground state.", "Pr is calculated as trivalent, with its 4f electrons held in the core, so their moment and levels are left out. Its PAW file is pslibrary's, regenerated with an added f projector that was set by agreement with VASP.", "A partly filled 5f shell has several states in r²SCAN, and a calculation can end in one that is up to 0.1 eV per atom above the lowest, with another gap and another ranking of the magnetic orders.", "r²SCAN puts the filled 5f levels of plutonium too high and the empty ones too low, so the real gap may be much wider than r²SCAN's.", "The ground state's values with spin–orbit coupling are our DFT code's without it, plus the changes that VASP finds in r²SCAN, since our DFT code can't add it with our PAW files that hold 4f electrons in the core.", "r²SCAN can choose the wrong magnetic order, or give one to a crystal that really has none."], "caution": "The crystal's structure or ground state is in some doubt; see the notes after the results.", "values": {"band_gap_eV": 1.88, "gap_type": "indirect", "least_direct_gap_eV": 1.91, "band_gap_with_spin_orbit_eV": null}, "structure": {"cell": {"a": 6.105, "b": 9.852, "c": 3.63}, "sites": [["Pr", "4g", 0.0735, 0.323, 0], ["Pu", "2b", 0, 0, 0.5], ["N", "4g", 0.226, 0.0501, 0], ["N", "4h", 0.129, 0.817, 0.5]], "relaxed_in": "r²SCAN", "starting_structure": "a calculated one from the Alexandria database"}, "ground_state": {"method": "r²SCAN", "program": "our DFT code", "energy_above_hull_meV_per_atom": 0, "band_gap_eV": 0.71, "band_gap_with_spin_orbit_eV": 0.6, "magnetic_order_without_4f_moments": "antiferromagnetic"}, "notes_on_the_results": {"notes": ["HSE06 with spin–orbit coupling isn't set up here for magnets. The change that the coupling makes in VASP's r²SCAN would leave a gap of 1.77 eV, but what it does to this partly filled shell there needn't hold in HSE06.", "The remaining notes are on the crystal's structure and ground state.", "The ground state's moments on plutonium are the spins alone, without the orbital moments that spin–orbit coupling brings. The real moments on plutonium, and their order, may be quite different, or they may vanish.", "The ground state's band edges weren't searched for again with spin–orbit coupling, so its gap with that may be too wide."]}, "run_times": {"this_property": ["Our DFT code, HSE06 single point with band energies (28 atoms, 24 k-points, bands at 8 k-points, spin-polarised): 27 min on 16 vCPUs (Intel Xeon).", "Our DFT code, PBEsol+U single point, 2 runs (28 atoms, 6 k-points, spin-polarised): 44 to 57 s each on 4 vCPUs (Intel Xeon).", "Our DFT code, PBEsol+U search for the lowest filling of the orbitals (28 atoms, 6 k-points, spin-polarised, light settings): 9.4 min on 4 vCPUs (Intel Xeon).", "Our DFT code, HSE06 single point (28 atoms, 24 k-points, spin-polarised): 15 min on 16 vCPUs (Intel Xeon).", "Together these used 12 vCPU-hours."]}}